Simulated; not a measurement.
{"formula": "PrPtSb", "space_group": "P6_3mc", "property": "electron–phonon coupling and superconductivity", "method": {"name": "Harmonic phonons and their coupling to the electrons by linear response in r²SCAN, without spin–orbit coupling, and then the isotropic Eliashberg equations, with an assumed μ* of 0.13, the conventional value (arXiv:cond-mat/9604124), which we take at the phonons' root mean square energy", "program": "our DFT code", "known_error": "In our tests on 39 superconductors it gave 0.3 to 5.5 times the measured transition temperature, and typically 1.3 times, on 20 its λ was typically 1.5 times the value inferred from experiment, and a few metals that hardly superconduct, or don't, got transitions of up to 12 K, but no crystal in those tests has 4f moments."}, "notes": ["The mesh of phonons stands for a supercell 14 Å wide. The electrons' smearing of 0.4 eV, with which the phonons were calculated, can hide a weak charge-density wave. For the sums over the Fermi surface, the phonons and their coupling were interpolated onto a much denser mesh.", "The 4f moments of Pr, which would break the pairs and could remove any transition, are left out. Spin–orbit coupling is left out, which may matter with Pt.", "A transition temperature of zero means that none was found down to 0.1 K.", "The remaining notes are on the crystal's structure and ground state.", "A real form can lie above another if it is made at high pressure or temperature. DFT can also misrank two forms, as r²SCAN puts rutile above anatase, and hcp Co above bcc.", "Pr is calculated as trivalent, with its 4f electrons held in the core, so their moment and levels are left out. Its PAW file is pslibrary's, regenerated with an added f projector that was set by agreement with VASP.", "The ground state's values with spin–orbit coupling are our DFT code's without it, plus the changes that VASP finds in r²SCAN, since our DFT code can't add it with our PAW files that hold 4f electrons in the core."], "structure": {"cell": {"a": 4.549, "c": 8.32}, "sites": [["Pr", "2a", 0, 0, 0], ["Pt", "2b", "1/3", "2/3", 0.2167], ["Sb", "2b", "1/3", "2/3", 0.7588]], "relaxed_in": "r²SCAN", "starting_structure": "a calculated one from the Materials Project"}, "values": {"electron_phonon_coupling_lambda": 0.29, "lambda_by_the_element_that_moves": {"Pr": 0.09, "Pt": 0.12, "Sb": 0.08}, "three_lowest_branches_share_of_lambda_percent": 39, "most_strongly_coupled_share_of_the_zone_that_gives_half_of_lambda_percent": 27, "superconducting_temperature_without_4f_moments_K": 0.0, "superconducting_temperature_at_other_mu_star_without_4f_moments_K": {"0.10": 0, "0.16": 0}, "superconducting_temperature_anisotropic_without_4f_moments_K": 0.0, "sommerfeld_coefficient_with_phonon_enhancement_mJ_per_K2_per_mol_of_formula_units": 2.3, "states_of_both_spins_at_fermi_level_per_eV_per_atom": 0.26, "plasma_energy_eV": 2.4, "root_mean_square_fermi_speed_1e6_m_per_s": 0.45, "coupling_weighted_logarithmic_mean_phonon_energy_meV": 8.2, "coupling_weighted_root_mean_square_phonon_energy_meV": 11, "lambda_times_mean_square_phonon_energy_meV2": 32, "phonon_energy_below_which_half_of_lambda_lies_meV": 7.4, "highest_phonon_energy_meV": 25}, "ground_state": {"method": "r²SCAN", "program": "our DFT code", "energy_above_hull_meV_per_atom": 11, "magnetic_order_without_4f_moments": "none"}, "notes_on_the_results": {"notes": ["With an eighth of the points on the mesh for the Fermi surface, λ comes out 1% higher. The full mesh's density of states is within 3% of the converged one. The phonons' own mesh wasn't refined. At q = (0.5, 0, 0) and q = (0.5, 0, 0.5) in the reciprocal axes of the cell that is given, where a distortion would double the primitive cell, the phonons are merely interpolated, so an instability there could be missed.", "The remaining notes are on the crystal's structure and ground state.", "The crystal lies 11 meV per atom above another structure of this formula, one built by analogy with a form of GdPtSb, in space group F-43m."]}, "run_times": {"this_property": ["Our DFT code, r²SCAN single point, 2 runs (6 atoms): 7 s (75 k-points) and 17 s (726 k-points) on 4 vCPUs (AMD EPYC).", "Our DFT code, r²SCAN relaxation (6 atoms, 320 k-points, 5 steps): 22 s on 4 vCPUs (Intel Xeon).", "Our DFT code, r²SCAN DFPT electron–phonon coupling with its ground state, Boltzmann resistivity and Eliashberg equations (6 atoms, 144 k-points, 18-point q-mesh, 3,888-point fine k- and q-mesh): 6.8 min on 16 vCPUs (AMD EPYC).", "Together these used 1.9 vCPU-hours."]}}